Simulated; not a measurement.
{"formula": "Cs2AcNp2O7", "space_group": "P2_1", "property": "magnetic ground state among collinear orders", "method": {"name": "r²SCAN+U (U = 1 eV on Np)", "program": "dft", "known_error": "Our tests don't give its error for the magnetic order of a compound of Np or Pu, and it can choose the wrong order, or give one to a crystal that really has none."}, "notes": ["The moments are spins alone, and a site's is that within a sphere whose radius is about 0.4 of its atom's shortest bond.", "A label such as Np1 counts that element's sites, in the structure's order.", "The values with spin–orbit coupling rest on a further run, with no atom moved and the spins started along c. All the others leave it out. A small change in an actinide's spin doesn't show that the coupling matters little.", "The moments on neptunium are the spins alone, without the orbital moment, which opposes the spin and is usually as large or larger. The real moments on neptunium, and their order, may be quite different, or they may vanish.", "With spin–orbit coupling a gap in r²SCAN+U is usually too narrow, so it needn't be nearer the real one than the gap without.", "With a U, an order of the f orbitals can distort a crystal far more than it really does."], "caution": "Some of these results are doubtful; see the notes after them.", "values": {"magnetic_order": "antiferromagnetic", "kind_of_order_is_decided_in_this_method": false, "net_moment_μB_per_formula_unit": 0.0, "site_moments_μB": {"Np1": [1.73, -1.73], "Np2": [2.43, -2.43], "O4": [0.06, -0.06], "O2": [0.11, -0.11], "O7": [0.03, -0.03]}, "with_spin_orbit": {"sizes_of_spin_moments_μB": {"Np": {"from": 1.63, "to": 2.29}}}, "without_it_on_the_same_k_points": {"sizes_of_spin_moments_μB": {"Np": {"from": 1.73, "to": 2.43}}}}, "structure": {"cell": {"a": 6.176, "b": 6.199, "c": 12.462, "beta": 104.2}, "sites": [["Cs", "2a", 0.0426, 0, 0.1104], ["Cs", "2a", 0.4377, 0.0007, 0.8909], ["Ac", "2a", 0.2606, 0.9659, 0.5003], ["Np", "2a", 0.1523, 0.5012, 0.3231], ["Np", "2a", 0.3432, 0.4998, 0.6877], ["O", "2a", 0.0314, 0.3094, 0.6769], ["O", "2a", 0.1025, 0.4929, 0.1626], ["O", "2a", 0.1456, 0.8094, 0.6762], ["O", "2a", 0.1708, 0.5227, 0.4925], ["O", "2a", 0.4051, 0.2275, 0.3705], ["O", "2a", 0.4572, 0.7227, 0.3698], ["O", "2a", 0.4607, 0.496, 0.8558]], "relaxed_in": "r²SCAN+U (U = 1 eV on Np)", "starting_structure": "a calculated one from the Alexandria database"}, "ground_state": {"method": "r²SCAN+U", "program": "dft", "energy_above_hull_meV_per_atom": 27}, "notes_on_the_results": {"notes": ["By their coarse meshes of k-points, the list's energies can be several meV off.", "The runs in the list of orders had another structure, spin state or filling of the orbitals than the ground state, so their energies don't measure the coupling of its spins.", "The crystal's relaxation began in space group I4/mmm with 12 atoms in the primitive cell, and didn't keep that symmetry.", "The magnetic order is undecided, since the lowest states are too close to rank with confidence. One of them has a net moment of 5.0 μB per formula unit, and the values are for another. Spins are parallel out to 4.33 Å, and opposed in 1/3 of the Np1–Np2 pairs at 4.42 Å and in all of the Np1–Np1 pairs at 6.05 Å. The spins form alternating (001) layers, 4.4 to 7.7 Å apart. The pairs that O bridges at over 140° are Np–O–Np at 4.33 Å (152 to 154°), all parallel; and Np–O–Np at 4.42 Å (146 to 157°), 1/3 opposed.", "This is the lowest state found from 22 collinear starts. The list's distances and energies, per Np, are from rougher runs with fewer k-points, on one structure from earlier in the search, far from the final one. With the two compared states relaxed and with the full k-points, this state lies 0.2 meV per Np below parallel spins. The order that is lowest in the list ends 2.9 meV per Np above this one. The gap depends on the order: in r²SCAN+U and on the same k-points, another state, with a net moment of 5.0 μB per formula unit, has a gap that is 0.08 eV narrower. The list leaves out further states, from +40 up. In the list, the states at +37 and +72 are metals.", "This order ends lower than in the list, after a relaxation that shifts atoms by up to 0.48 Å.", "Parallel spins gain 262 meV per Np by a distortion that changes the crystal's symmetry, to which an opposed order led, and the comparison allows for that. Much of that gain may come from another filling of the f orbitals, and not from the atoms' moves.", "The electrons with a U may settle in several states, and this is the lowest that a search found in this cell. The orbitals with a U have less symmetry than the starting structure, and the atoms were free to follow."]}}